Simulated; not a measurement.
{"formula": "Tl3Cr2PaS6", "space_group": "C2/m", "property": "relaxed structure and formation energy", "method": {"name": "r²SCAN", "program": "dft", "known_error": "On compounds of Pa to Cm in our tests, with or without rVV10, it missed over 50 measured formation enthalpies by 0.07 to 0.08 eV per atom and 147 volumes by 2.2% on average. Its competing phases and elements may have used any of our builds. Put on one zero, their energies agreed within 0.13 meV per atom in nine of ten, but about one magnetic run in fifty ended in another state."}, "notes": ["The values with spin–orbit coupling rest on a further run, with no atom moved and the spins started along c. All the others leave it out. With Pa to Cm we haven't tested the coupling's effect on the formation energy against measurement, and it can differ much between functionals and between programs.", "The hull is built from a list of measured and predicted phases of these elements, in the same method. Most of those were relaxed by a learned potential and then loosely by DFT, which in a few left the potential's cell as it was.", "In our tests the cohesive energies of 22 transition metals missed by 0.4 eV per atom on average, and a compound carries its elements' errors in proportion.", "In our tests the cohesive energies of Th to Cm missed by up to 1 eV per atom.", "Without spin–orbit coupling, which lowers free atoms of Tl, Pb, Bi and Po, the cohesive energy is too high.", "The states at the Fermi level are averaged over about 0.1 eV.", "A label such as Tl1 counts that element's sites, in the structure's order.", "Our list of phases has no other structure of this formula, so none was compared.", "Few compounds of Pa have been made, so a missing competing phase is likelier than usual.", "Protactinium has no stable isotope, so this crystal is radioactive.", "Without a U, r²SCAN can turn an insulating sulfide or selenide with moments into a metal, as r²SCAN did GaV₄S₈ in our tests, though most such metals had no gap in HSE06 either.", "r²SCAN can give a metal moments that are too large, or that the real one lacks, and can choose the wrong order."], "caution": "Some of these results are doubtful; see the notes after them.", "values": {"formation_energy_eV_per_atom": -1.04, "energy_above_hull_meV_per_atom": 26, "cohesive_energy_eV_per_atom": 4.15, "band_gap_eV": 0.0, "states_at_fermi_level_per_eV_per_atom": 0.36, "unenhanced_sommerfeld_coefficient_mJ_per_K2_per_mol_of_atoms": 0.85, "density_g_per_cm3": 6.72, "volume_Å3_per_atom": 23.49, "magnetic_order": "antiferromagnetic", "kind_of_order_is_decided_in_this_method": false, "net_moment_μB_per_formula_unit": 0.0, "formation_energy_with_spin_orbit_eV_per_atom": -1.027, "band_gap_with_spin_orbit_eV": 0.0, "states_at_fermi_level_with_spin_orbit_per_eV_per_atom": 0.34, "dimensions_of_bonding": 3, "is_polar": false, "nearest_neighbours_Å": {"Cr–S": 2.43, "Pa–S": 2.65, "Tl–S": 3.26}, "neighbours": {"Tl1": "6 S (4 at 3.47 and 2 at 3.55 Å) and 6 Tl (2 at 3.51 and 4 at 3.64 Å)", "Tl2": "6 S (2 at 3.26, 2 at 3.49 and 2 at 3.73 Å) and 5 Tl (2 at 3.50, 1 at 3.51 and 2 at 3.64 Å)", "Cr": "6 S (2 at 2.43 and 4 at 2.44 Å) [CrS₆ octahedron, angles 85 to 95°]", "Pa": "6 S at 2.65 Å [PaS₆ octahedron, angles 85 to 95°]", "S1": "2 Cr at 2.44 Å, 1 Pa at 2.65 Å and 3 Tl (2 at 3.49 and 1 at 3.55 Å)", "S2": "2 Cr at 2.43 and 2.44 Å, 1 Pa at 2.65 Å and 3 Tl (1 at 3.26, 1 at 3.47 and 1 at 3.73 Å)"}, "shortest_distances_of_other_pairs_Å": {"Cr–Pa": 3.59, "Cr–Cr": 3.59}, "lowest_mixture_of_other_formulas": [{"formula": "TlCr3S5", "space_group": "C2/m", "share_of_atoms": 0.48, "formation_energy_eV_per_atom": -0.988, "structure_is_from": "the Materials Project"}, {"formula": "Tl4PaS4", "space_group": "C2/m", "share_of_atoms": 0.27, "formation_energy_eV_per_atom": -0.994, "structure_is_by_analogy": true}, {"formula": "CrPa8S17", "space_group": "C2/m", "share_of_atoms": 0.173, "formation_energy_eV_per_atom": -1.862, "structure_is_by_analogy": true}, {"formula": "Tl", "share_of_atoms": 0.077}], "energy_above_that_mixture_meV_per_atom": 26}, "structure": {"cell": {"a": 6.214, "b": 10.821, "c": 8.806, "beta": 107.78}, "sites": [["Tl", "2a", 0, 0, 0], ["Tl", "4g", 0, 0.3244, 0], ["Cr", "4h", 0, 0.1665, 0.5], ["Pa", "2d", 0, 0.5, 0.5], ["S", "4i", 0.2118, 0, 0.6679], ["S", "8j", 0.2472, 0.1801, 0.3331]], "relaxed_in": "r²SCAN", "before_relaxation": {"source": "a calculated one from the Alexandria database", "space_group": "C2/m", "cell": {"a": 6.231, "b": 10.779, "c": 8.903, "beta": 109.4}, "sites": [["Tl", "2a", 0, 0, 0], ["Tl", "4g", 0, 0.3301, 0], ["Cr", "4h", 0, 0.1666, 0.5], ["Pa", "2d", 0, 0.5, 0.5], ["S", "4i", 0.216, 0, 0.6667], ["S", "8j", 0.2385, 0.1812, 0.3333]]}}, "notes_on_the_results": {"notes": ["DFT reaches this structure both by itself and after a learned potential has taken the relaxation's first steps. No distortion of lower symmetry was looked for, except any that an order of spins or orbitals brings, so the crystal may be unstable against one.", "Through its 6 S, each Tl shares edges with 6 Tl, 4 Cr and 2 Pa, and corners with 4 Cr and 2 Pa. Through its 6 S, Cr shares edges with 6 Tl, 3 Cr and 3 Pa, and corners with 6 Tl. Through its 6 S, Pa shares edges with 6 Tl and 6 Cr, and corners with 6 Tl.", "The formation energy is relative to hcp Tl, antiferromagnetic bcc Cr, tetragonal Pa and orthorhombic S₈.", "The magnetic order is undecided, since the lowest states are too close to rank with confidence."]}, "run_times": {"relaxation_and_ground_state": ["The learned potential PET-OMat, first guess at the structure, which DFT may not use (12 atoms): 16 s on 4 vCPUs (Intel Xeon).", "r²SCAN single point, 3 runs (12 atoms): from 10 s (120 k-points, light settings) to 17 s (45 k-points, spin-polarised) on 4 vCPUs (Intel Xeon), summing to 44 s.", "r²SCAN single point, 22 runs (spin-polarised, light settings): from 9 s (12 atoms, 144 k-points) to 30 s (24 atoms, 72 k-points) on 16 vCPUs (Intel Xeon), summing to 6.7 min.", "r²SCAN relaxation, 6 runs (spin-polarised): from 12 s (12 atoms, 63 k-points, 4 steps) to 82 s (24 atoms, 192 k-points, 6 steps) on 16 vCPUs (Intel Xeon), summing to 4.8 min.", "r²SCAN single point with band energies (24 atoms, 192 k-points, bands at 114 k-points, spin-polarised): 97 s on 16 vCPUs (Intel Xeon).", "r²SCAN single point with density of states (24 atoms, 45 k-points, 360-point k-mesh for the density of states, spin-polarised): 75 s on 16 vCPUs (Intel Xeon).", "r²SCAN+SOC single point with density of states (24 atoms, 45 k-points, 360-point k-mesh for the density of states): 3.1 min on 16 vCPUs (Intel Xeon).", "Together these used 4.7 vCPU-hours."]}}